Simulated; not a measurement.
{"formula": "Sn2SbAs", "space_group": "R3m", "property": "orbital make-up of the electronic states", "method": {"name": "r²SCAN+rVV10, with Löwdin's projections of the states", "program": "our DFT code", "known_error": "In our tests on 61 crystals, our DFT code and VASP agreed within 0.05 eV on a centre and 1 point on a share nine times in ten, but another choice of orbitals often changes a share by 10 to 60% of itself, and typically moves a centre by 0.1 eV, or by 0.3 for an early metal's d and 0.7 for a metal's p."}, "notes": ["Our DFT code projects the states on free atoms' orbitals, made orthogonal by Löwdin's method, and our own script averages over energy, so counts and shares are approximate.", "A shell's centre is the mean energy of the middle 80% of its filled states, over all its element's atoms, and its marks are the means around their 10% and 90% points. Its count includes its share of the bonds, so a formally empty shell has one too.", "Energies are from the Fermi level, and states are counted down to −17 eV. A shell may have gaps between its marks, so its centre is a mean and needn't be a level. Weight in a distant band can pull a mark far out, and the centre too.", "Densities of states are of both spins, and are converged to about 5%, except beside narrow peaks and in dips. Those at the Fermi level are averaged over about 0.1 eV, so beside a steep edge they take in its tail.", "The rest of the states lies in shells that aren't named, such as most elements' outer s, or in no orbital, as between the atoms.", "These states are calculated without spin–orbit coupling, which would split Sb 5p and Sn 5p."], "structure": {"cell": {"a": 4.049, "c": 22.082}, "sites": [["Sn", "3a", 0, 0, 0], ["Sn", "3a", 0, 0, 0.1804], ["Sb", "3a", 0, 0, 0.4219], ["As", "3a", 0, 0, 0.5932]], "relaxed_in": "r²SCAN+rVV10", "starting_structure": "a calculated one from the Alexandria database"}, "values": {"filled_shells": {"Sn 5s": {"electrons_per_atom": 1.6, "centre_eV": -6.73, "lower_mark_eV": -10.9, "upper_mark_eV": -1.8}, "Sn 5p": {"electrons_per_atom": 2.2, "centre_eV": null, "lower_mark_eV": null, "upper_mark_eV": -0.8}, "Sb 5s": {"electrons_per_atom": 1.7, "centre_eV": -9.02, "lower_mark_eV": -11.1, "upper_mark_eV": -4.1}, "Sb 5p": {"electrons_per_atom": 3.3, "centre_eV": -2.81, "lower_mark_eV": -7.3, "upper_mark_eV": -0.5}, "As 4s": {"electrons_per_atom": 1.7, "centre_eV": -10.77, "lower_mark_eV": -12.5, "upper_mark_eV": -4.9}, "As 4p": {"electrons_per_atom": 3.6, "centre_eV": -3.25, "lower_mark_eV": -7.4, "upper_mark_eV": -0.8}}, "states_at_the_fermi_level_per_eV_per_atom": 0.4, "mean_states_per_eV_per_atom_in_ranges_from_the_fermi_level": {"−1.5 to 0 eV": 0.52, "−0.3 to 0 eV": 0.46, "0 to 0.3 eV": 0.35, "0 to 1.5 eV": 0.38}, "shares_at_the_fermi_level_percent": {"Sb 5p": 36, "Sn 5p": 28, "As 4p": 19, "Sn 5s": 12, "As 4s": 2, "Sb 5s": 1, "the rest": 3}, "states_at_the_fermi_level_per_eV_per_atom_of_its_element": {"Sn 5s": 0.095, "Sn 5p": 0.22, "Sb 5s": 0.016, "Sb 5p": 0.58, "As 4s": 0.035, "As 4p": 0.3}}, "ground_state": {"method": "r²SCAN+rVV10", "program": "our DFT code", "energy_above_hull_meV_per_atom": 89, "magnetic_order": "none"}, "notes_on_the_results": {"notes": ["Part of Sn 5p lies far down, among the s bands, which pull its lower mark down to −10.8 eV, and can pull its centre too, which comes out at −3.86 eV, so neither is given as a value.", "Within 1.5 eV of the Fermi level the density of states, per eV and atom and averaged over about 0.1 eV, is highest (0.59) at −1.40 eV. Within 1.5 eV of the Fermi level it is lowest (0.32) at +0.30 eV."]}, "run_times": {"this_property": ["Our DFT code, r²SCAN+rVV10 single point with density of states (4 atoms, 10×10×10 k-mesh, 19×19×19 k-mesh for the density of states): 21 s on 16 vCPUs (AMD EPYC)."]}}